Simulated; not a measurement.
{"material": "amorphous As₁₃Sb₁₀Te₅₃Se₂₄", "nominal_atomic_percent": {"As": 13.0, "Sb": 10.0, "Se": 24.0, "Te": 53.0}, "how_its_cells_were_made": "A learned potential (a NEP) cooled 6 melts of about 100 atoms (starting temperature 1200 K) at 0.7 K/ps, under 0.3 GPa, and another, PET-MAD, annealed them. VASP, in r²SCAN+rVV10 without spin, then relaxed each glass's atoms and volume at 0 K. The melts were cooled under a load, which was chosen to bring six trial glasses near their measured densities. So fast a quench leaves more disorder than a real glass has, and the composition may really crystallise or unmix.", "cell": "Number 6 of 6. One cell's values scatter about the glass's.", "atoms_in_the_cell": {"As": 14, "Sb": 10, "Se": 25, "Te": 55}, "structure": {"method": "A learned potential's quench, last relaxed in r²SCAN+rVV10 by our DFT code.", "cubic_cell_side_angstrom": 15.15, "positions_angstrom": {"As": [[6.84, 5.91, 12.29], [12.96, 5.22, 14.75], [13.59, 0.96, 14.65], [8.92, 6.48, 0.28], [14.42, 8.82, 0.44], [4.94, 1.25, 7.13], [13.17, 2.11, 2.92], [13.58, 11.76, 5.24], [6.47, 13.06, 1.55], [5.79, 4.25, 0.59], [11.0, 14.5, 9.7], [13.7, 5.68, 12.38], [0.63, 10.78, 7.66], [15.04, 10.96, 3.42]], "Sb": [[14.53, 13.55, 12.29], [3.9, 14.48, 3.83], [1.99, 4.11, 8.98], [10.52, 7.91, 7.62], [1.18, 6.65, 5.96], [13.92, 6.6, 9.13], [7.24, 3.83, 5.62], [2.01, 2.92, 5.35], [2.26, 12.29, 1.03], [8.93, 10.87, 5.36]], "Se": [[7.32, 0.68, 6.78], [3.18, 5.16, 6.85], [12.67, 0.27, 12.53], [2.7, 8.42, 4.83], [5.31, 10.92, 1.67], [3.88, 1.83, 11.03], [14.69, 4.19, 8.26], [5.34, 6.52, 0.55], [0.29, 12.85, 6.32], [0.44, 7.16, 12.6], [10.66, 8.97, 5.25], [3.05, 12.02, 3.53], [13.33, 9.56, 2.47], [6.65, 13.3, 4.0], [15.02, 12.87, 1.94], [7.08, 4.01, 13.72], [4.59, 2.19, 4.88], [1.24, 0.38, 4.34], [8.41, 7.51, 13.35], [14.1, 9.65, 6.34], [12.57, 6.48, 6.9], [0.95, 7.84, 8.42], [4.78, 14.69, 1.12], [2.06, 1.79, 7.82], [6.57, 9.67, 5.11]], "Te": [[9.93, 4.5, 6.19], [12.26, 14.11, 0.89], [3.83, 13.96, 6.79], [2.07, 5.14, 13.32], [13.7, 3.34, 5.18], [2.02, 11.27, 12.06], [8.03, 13.6, 12.67], [11.11, 1.44, 8.01], [15.02, 3.39, 12.62], [10.34, 12.74, 7.83], [0.34, 14.76, 9.91], [4.63, 7.12, 13.11], [4.79, 10.57, 9.26], [4.3, 12.33, 13.15], [2.55, 12.7, 9.63], [0.81, 14.99, 14.27], [8.54, 8.65, 1.84], [0.43, 5.39, 1.54], [11.46, 7.22, 0.51], [10.85, 10.26, 14.11], [9.14, 14.24, 3.99], [10.8, 7.91, 11.43], [7.53, 2.03, 3.45], [13.19, 13.18, 9.1], [10.11, 5.55, 3.59], [2.59, 5.54, 3.29], [6.85, 7.46, 6.28], [7.18, 5.97, 3.65], [7.28, 0.0, 9.29], [9.86, 11.78, 2.81], [6.16, 10.79, 11.8], [10.21, 12.06, 12.03], [13.61, 5.71, 3.52], [10.99, 3.71, 13.91], [6.79, 7.44, 9.3], [11.6, 3.44, 11.21], [9.93, 2.82, 2.19], [3.48, 2.93, 14.94], [4.64, 1.02, 13.31], [12.56, 14.91, 3.99], [1.8, 9.51, 0.42], [9.02, 0.97, 13.33], [0.6, 1.75, 2.28], [5.35, 3.76, 10.18], [7.89, 2.56, 10.27], [8.6, 10.83, 8.84], [13.34, 0.61, 6.62], [6.87, 9.83, 15.11], [10.03, 5.54, 10.16], [9.65, 0.1, 0.77], [12.25, 9.33, 9.46], [3.07, 10.29, 6.58], [13.58, 10.58, 13.76], [6.39, 12.45, 7.75], [4.17, 7.4, 10.07]]}}, "density": {"method": "The volume that VASP's r²SCAN+rVV10 gave after the learned potential's quench.", "known_error": "It was about 4% under the measured density in 32 chalcogenide glasses and films.", "g_per_cm3": 5.38}, "thermal_conductivity": {"method": "Calculated by the harmonic theory of Allen and Feldman, in r²SCAN+rVV10 without spin, by our plane-wave PAW DFT code. That relaxed the cell's atoms again at its volume, to 0.003 eV/Å, and found its force constants by perturbation theory, at 300 eV and Γ. They were interpolated to 4×4×4 wavevectors, with the long-ranged forces of the Born charges. A mode's diffusivity sums its couplings to the others by the heat flux, and we gave that sum's delta function a Gaussian's standard deviation of 0.28 meV, which is four spacings of the lower half of the modes. The modes have Bose–Einstein statistics, and the structure is frozen at every temperature. Anharmonicity, the long free paths of sound waves, any electrons' heat and a film's interfaces are left out.", "known_error": "It usually reads low, and it failed its check on changes. For about 35 chalcogenide glasses and films at room temperature, it gave a median of about 0.75 of the measured value, and 0.6 to 1.15 for eight in ten. Most bulk selenides read about 0.7, as did Ge₂Sb₂Te₅, the best-measured film, while one laboratory's films and two Te-rich glasses mostly read high. It followed the changes among bulk Ge–Ga–Se glasses, but among like tellurides it did worse than assuming none. Other temperatures are unchecked, and many such glasses soften or crystallise below 600 K.", "cautions": ["Some of these results are doubtful; see the notes after them."], "at_300_k_w_per_m_k": 0.14, "along_x_y_and_z_at_300_k_w_per_m_k": [0.156, 0.137, 0.128], "by_temperature_w_per_m_k": {"100 K": 0.133, "150 K": 0.137, "200 K": 0.139, "250 K": 0.14, "300 K": 0.14, "400 K": 0.141, "500 K": 0.141, "600 K": 0.141}, "notes_on_the_results": {"cautions": ["In this cell, some interpolated modes away from Γ are imaginary, and are left out.", "In this cell, halving or doubling the Gaussian changes the value at 300 K by 10%.", "In this cell, halving or doubling the Gaussian changes the value at 100 K by 12%."]}}, "dielectric_response": {"method": "Perturbation theory in r²SCAN+rVV10 by our DFT code, on one shifted k-point, with the ions' part from the harmonic modes at Γ. One soft mode can dominate that part in a cell.", "known_error": "These weren't checked against measurements, and defect levels in a quenched cell's gap can inflate them. In 99 chalcogenide cells the electronic constant was a median 6% above that of a method in VASP, and the static one 9%. In this cell, the program warned that the k-points may be too few for this response.", "electronic_dielectric_constant": 17.0, "static_dielectric_constant": 38.4, "mean_born_charges_e": {"As": 1.63, "Sb": 3.59, "Se": -1.85, "Te": -0.23}}, "run_times": ["r²SCAN+rVV10 relaxation, perturbation theory with a field and Allen–Feldman sums in our DFT code (104 atoms): 4,508 s on 16 vCPUs (AMD EPYC)."]}